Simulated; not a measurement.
{"formula": "LiSc2Cl6", "space_group": "R3", "property": "a calculation that gave no result", "of": {"calculation": "a fit to the energies of spin orders", "settings": {"transition": "Curie"}}, "method": {"name": "a fit to the energies of spin orders, for the crystal as relaxed in r²SCAN", "program": "The DFT code for the ground state"}, "notes": ["The remaining notes are on the crystal's structure and ground state.", "r²SCAN can choose the wrong magnetic order, or give one to a crystal that really has none."], "caution": "Some of these results are doubtful; see the notes after them.", "structure": {"cell": {"a": 6.416, "c": 17.516}, "sites": [["Li", "3a", 0, 0, 0], ["Sc", "3a", 0, 0, 0.329], ["Sc", "3a", 0, 0, 0.5012], ["Cl", "9b", -0.0028, 0.3336, 0.2497], ["Cl", "9b", 0.0236, 0.6788, 0.081]], "relaxed_in": "r²SCAN", "starting_structure": "a calculated one from the Alexandria database"}, "ground_state": {"method": "r²SCAN", "program": "dft", "energy_above_hull_meV_per_atom": 0, "magnetic_order": "ferromagnetic", "kind_of_order_is_decided_in_this_method": false}, "notes_on_the_results": {"notes": ["Those differ slightly, which adds to the error of any difference between the runs, and can by itself fail a check.", "The calculation in r²SCAN gave no ordering temperature. The couplings were to be fitted to the energies of collinear orders. 14 runs were made, in cells of up to 18 atoms, of which 8 are left out, for moments that changed their sizes or directions. The k-meshes have 49 to 98 points. That leaves too few to fix the couplings, so there are no values. Spins that turn over or change size with their order don't follow a Heisenberg model.", "The remaining notes are on the crystal's structure and ground state.", "The magnetic order is undecided, since the lowest states are too close to rank with confidence.", "The gap depends on the order: in r²SCAN and on the same k-points, another state, with opposed spins and no net moment, has a gap that is 0.07 eV wider.", "Without a U, the gap in r²SCAN of a compound with moments on an open d shell can be several times too narrow."]}, "run_times": {"this_calculation": ["r²SCAN single point (9 atoms, 98 k-points, spin-polarised): 56 s on 4 vCPUs (Intel Xeon).", "r²SCAN single point, 7 runs (18 atoms, spin-polarised): from 9 s (49 k-points) to 56 s (60 k-points) on 16 vCPUs, summing to 4.0 min.", "r²SCAN single point, 5 runs (18 atoms, spin-polarised): from 8 s to 27 s (both of those: 49 k-points) on 16 vCPUs (Intel Xeon), summing to 95 s.", "r²SCAN single point (9 atoms, 98 k-points, spin-polarised): 19 s on 4 vCPUs (Intel Xeon).", "Together these used 95 vCPU-minutes."]}}